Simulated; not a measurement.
{"formula": "SnN2Se2", "space_group": "C2/m", "property": "Mössbauer parameters", "of": {"nucleus": "119Sn"}, "method": {"name": "r²SCAN+rVV10", "program": "dft", "known_error": "In our tests its isomer shifts missed 27 measured ones by 0.12 mm/s on average, and its splittings were typically a quarter off, and too large for tin(II)."}, "notes": ["The parameters are for atoms at rest. Velocities are for the γ ray of 23.87 keV. The splitting has the sign of eQVzz, for the excited level's tabulated quadrupole moment Q of −132 mb (Stone, IAEA, INDC(NDS)-0833, 2021).", "The isomer shift is against CaSnO₃ or SnO₂, from the density at the nucleus by a straight line that is fitted to the measured shifts of 27 sites. How well it ranks similar crystals hasn't been tested.", "Spin–orbit coupling is left out, which can move the gradients at and beside Sn. In our tests it moved some heavy elements' by next to nothing, and Bi's in Bi₂Se₃ by over half."], "caution": "The crystal's structure or ground state is in some doubt; see the notes after the results.", "values": {"sites": {"Sn": {"isomer_shift_mm_per_s": 1.32, "quadrupole_splitting_mm_per_s": 0.02, "Vzz_1e21_V_per_m2": -0.26, "asymmetry": 0.11, "Vzz_axis": "along c"}}}, "structure": {"cell": {"a": 6.612, "b": 3.814, "c": 9.873, "beta": 97.88}, "sites": [["Sn", "2a", 0, 0, 0], ["N", "4i", 0.0544, 0, 0.463], ["Se", "4i", 0.3662, 0, 0.1611]], "relaxed_in": "r²SCAN+rVV10", "starting_structure": "a calculated one from the Alexandria database"}, "ground_state": {"method": "r²SCAN+rVV10", "program": "dft", "energy_above_hull_meV_per_atom": 16, "magnetic_order": "none"}, "notes_on_the_results": {"notes": ["By Löwdin's projections, Sn's valence shell holds 1.25 s and 2.09 p electrons, of which the p orbital along the axis of Vzz holds 0.69 electrons, and the two across it 0.70 each on average. These counts move charge from anions to cations, so they compare only between sites with like neighbours, and to about 0.03 electron. In our tests an imbalance of under 0.2 electron followed the gradient poorly. In a few test crystals an s electron was worth about +3.6 mm/s of shift, and a p electron −0.4.", "The remaining notes are on the crystal's structure and ground state.", "At its size, the gap in r²SCAN+rVV10 is typically 20 to 40% too narrow, by our tests, and can be under half the real one."]}, "run_times": {"this_property": ["r²SCAN+rVV10 single point with electric field gradients (5 atoms, 300 k-points): 11 s on 4 vCPUs (AMD EPYC).", "r²SCAN+rVV10 single point (5 atoms, 300 k-points): 12 s on 4 vCPUs (AMD EPYC).", "Together these used 92 vCPU-seconds."]}}